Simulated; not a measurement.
{"formula": "ZrTiRh6", "space_group": "P6_3/mmc", "property": "Bader charges", "method": {"name": "r²SCAN, with Bader's analysis of the density", "program": "our DFT code", "known_error": "In our tests on over 100 crystals, our DFT code's and VASP's mean charges of an element differed by 0.01 e in the median, and by about 0.3 e at most, in perchlorates, where our DFT code's match a calculation with all the electrons."}, "notes": ["A Bader charge is not an oxidation state: in a salt it's usually smaller, and in an alloy it also counts how the atoms share the space.", "Our own script averages the atoms' charges, and gives any maximum of the density on a bond between two like atoms of a non-metal or metalloid to those atoms.", "Electrons between the atoms, as in an electride, count as an atom's unless the density has a maximum there."], "structure": {"cell": {"a": 5.504, "c": 8.902}, "sites": [["Zr", "2c", "1/3", "2/3", 0.25], ["Ti", "2a", 0, 0, 0], ["Rh", "6g", 0.5, 0, 0], ["Rh", "6h", 0.8325, 0.665, 0.25]], "relaxed_in": "r²SCAN", "starting_structure": "a calculated one, made by putting other elements into a structure from the Materials Project or the Crystallography Open Database and relaxing it with the learned potential PET-OMat"}, "values": {"mean_charges_e": {"Zr": 1.73, "Ti": 1.55, "Rh": -0.55}, "mean_basin_volumes_Å3": {"Zr": 11.4, "Ti": 9.2, "Rh": 16.0}}, "ground_state": {"method": "r²SCAN", "program": "our DFT code", "energy_above_hull_meV_per_atom": 48, "magnetic_order": "none"}, "run_times": {"this_property": ["Our DFT code, r²SCAN single point with Bader charges (16 atoms, 486 k-points): 36 s on 4 vCPUs (AMD EPYC)."]}}